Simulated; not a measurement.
{"formula": "Zr3ZnS", "space_group": "Cmcm", "property": "optical response and colour of a metal", "method": {"name": "r²SCAN", "program": "dft", "known_error": "In our tests on 21 metals, its reflectance near 633 nm missed the measured one by 4 percentage points in the median, but by 19 to 28 in copper, TiN and AuAl₂, and in an earlier test by 38 in VN."}, "notes": ["The spectrum is that of independent particles, without local fields or spin–orbit coupling. The free electrons' damping isn't calculated, but taken as 0.1 eV. The transitions between bands are smeared by 0.1 eV, and their lifetimes, which would smooth peaks and dips, are left out.", "A reflectance is a flat surface's at normal incidence, and the colour is that of its mirror reflection in daylight. They and ε are means over polarisations. The film is free-standing and has that mean ε, and the sunlight is AM1.5G. The sphere is far smaller than the wavelength, and a value for a range is a mean over photon energy.", "The lowest plasmon is taken as the first energy at which ε₁ rises through zero with an ε₂ under 2, or under 5 if that zero is sharp. The strongest peak of energy loss can lie far higher. Over 8 eV ε₁ often grazes zero, so the plasmon can be many eV wide, and another zero could have counted. Its energy hasn't been tested against measurement."], "structure": {"cell": {"a": 3.58, "b": 11.689, "c": 9.414}, "sites": [["Zr", "4c", 0, 0.0637, 0.25], ["Zr", "8f", 0, 0.3553, 0.0637], ["Zn", "4c", 0, 0.7434, 0.25], ["S", "4a", 0, 0, 0]], "relaxed_in": "r²SCAN", "starting_structure": "a calculated one from the Open Quantum Materials Database"}, "values": {"unscreened_plasma_energy_of_free_electrons_eV": 3.05, "least_unscreened_plasma_energy_over_polarisations_eV": 2.35, "polarisation_of_plasmon_and_onset": "along a", "lowest_plasmon_eV": 17.56, "interband_onset_eV": null, "reflectance_percent": {"450 nm": 47, "550 nm": 49, "633 nm": 52, "650 nm": 52}, "permittivity_at_633_nm": {"ε1": 1.1, "ε2": 19}, "interband_ε2": {"0.5 eV": 65, "0.75 eV": 31, "1 eV": 27, "1.25 eV": 25, "1.5 eV": 22, "2 eV": 18, "3 eV": 13, "5 eV": 7.6}, "colour_CIELAB": {"L*": 76, "a*": 0, "b*": 3, "C*": 3}, "sunlight_absorbed_by_an_opaque_piece_percent": 46, "daylight_through_a_10_nm_film_percent": 27, "width_of_hyperbolic_range_eV": 0.0, "absorption_of_a_small_sphere_in_water_um2_per_um3": {"400 to 700 nm": 16, "700 to 1350 nm": 5.8}, "mean_interband_ε2_from_800_to_2500_nm": 31}, "ground_state": {"method": "r²SCAN", "program": "dft", "energy_above_hull_meV_per_atom": 8, "magnetic_order": "none"}, "notes_on_the_results": {"notes": ["The free electrons' plasma energy is 3.05 eV (4.1 along a, 2.4 along b and 2.3 along c). The plasmon is given for light polarised along a, where the crystal conducts best. That polarisation's ε₁ first rises through zero at 1.61 eV, but with an ε₂ of 18 that is too damped to count as a plasmon. The lowest zero that is sharp, or has little loss, is the plasmon at 17.56 eV.", "For light polarised along a, the ε₂ of the transitions between bands is already over 1 at 0.3 eV, the lowest energy that is looked at, so no onset is given. A clear window, in which it stays under 1 just above the plasmon, is looked for only where the plasmon lies under 5 eV.", "At 633 nm, by axis, ε is 1.9 + 18i along a, −1.4 + 19i along b and 2.9 + 18i along c. Depending on the polarisation, it reflects 51% along a, 54% along b and 50% along c, a contrast of 4 points.", "The absorption of a small sphere of it in water has no strong, clear peak between 0.5 and 5 eV, but rises to 57 μm² per μm³ by 5 eV. The sphere's plasmon needs ε₁ near −3.5 and a small ε₂.", "From 4.06 eV to 6.35 eV, ε₁ is negative for one polarisation and positive for another, and that is the widest of several such stretches. But to count as hyperbolic it has to be larger in size than ε₂ in both, and no such range is 0.05 eV wide. Within that stretch it comes nearest at 5.14 eV, where ε is −2.1 + 6.9i along a, −0.76 + 7.5i along b and 2.4 + 8.0i along c."]}, "run_times": {"this_property": ["r²SCAN single point with independent-particle optics (10 atoms, 288 k-points, 87 empty bands, k·p interpolation between the k-points): 25 min on 4 vCPUs (AMD EPYC)."]}}